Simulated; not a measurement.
{"formula": "C8H16MnN6O8", "space_group": "P2_1/c", "property": "refractive index and optical absorption", "method": {"name": "r²SCAN+rVV10 by independent particles, moved to HSE06's gap, without excitons, local fields, phonons or spin–orbit coupling", "program": "dft", "known_error": "We have no test on magnets, and in our tests on 54 other crystals with direct gaps over 1.2 eV, it missed the refractive index measured below the gap by 3% on average."}, "notes": ["In a magnet one shift for all transitions is crude, and those within an ion's own shell, which colour many such crystals, are missing.", "The onsets share the error of HSE06's gap. We have no test on such salts of divalent manganese, and in our tests on ten ionic halides without moments, to which it gave 4 to 6 eV, HSE06 was 1.1 to 2.6 eV narrower than the measured band gap.", "Coordinates of k are in the reciprocal axes of the conventional cell.", "The remaining notes are on the crystal's structure and ground state.", "Without a U, the gap in r²SCAN+rVV10 of a compound with moments on an open d shell can be several times too narrow.", "r²SCAN+rVV10 can choose the wrong magnetic order, or give one to a crystal that really has none."], "caution": "The crystal's structure or ground state is in some doubt; see the notes after the results.", "structure": {"cell": {"a": 9.436, "b": 7.278, "c": 12.268, "beta": 115.56}, "sites": [["Mn", "2a", 0, 0, 0], ["C", "4e", 0.3597, 0.0734, 0.83], ["C", "4e", 0.3842, 0.7386, 0.8497], ["C", "4e", 0.3852, 0.0606, 0.1039], ["C", "4e", 0.4542, 0.5833, 0.3571], ["O", "4e", 0.0084, 0.0934, 0.17], ["O", "4e", 0.0548, 0.7231, 0.0803], ["O", "4e", 0.1974, 0.9934, 0.4845], ["O", "4e", 0.2371, 0.7231, 0.8162], ["N", "4e", 0.2502, 0.045, 0.0696], ["N", "4e", 0.2822, 0.2048, 0.8088], ["N", "4e", 0.4738, 0.5884, 0.877], ["H", "4e", 0.0846, 0.6465, 0.3265], ["H", "4e", 0.1001, 0.1667, 0.2215], ["H", "4e", 0.1151, 0.6458, 0.0478], ["H", "4e", 0.1223, 0.7398, 0.1673], ["H", "4e", 0.1159, 0.0885, 0.4523], ["H", "4e", 0.2004, 0.5677, 0.9143], ["H", "4e", 0.4184, 0.0339, 0.367], ["H", "4e", 0.4065, 0.0889, 0.5836]], "relaxed_in": "r²SCAN+rVV10", "starting_structure": "a measured one from the Crystallography Open Database"}, "values": {"refractive_index_at_long_wavelengths": 1.63, "electronic_permittivity": 2.66, "refractive_index_at_589_nm": 1.66, "refractive_index_at_589_nm_by_polarisation": {"at 6° from c": 1.45, "along b": 1.68, "nearly perpendicular to the bc plane": 1.81}, "birefringence_at_long_wavelengths": 0.329, "birefringence_at_589_nm": 0.355, "abbe_number": 37, "onset_of_direct_absorption_at_1_per_μm_eV": 4.79, "onset_above_band_gap_eV": 0.08, "onset_of_direct_absorption_at_10_per_μm_eV": 5.72, "direct_absorption_at_589_nm_per_μm": 0, "efficiency_of_an_ideal_solar_cell_0.5_μm_thick_by_direct_absorption_percent": 0.0}, "ground_state": {"method": "r²SCAN+rVV10", "program": "dft", "energy_above_hull_meV_per_atom": 167, "magnetic_order": "ferromagnetic", "kind_of_order_is_decided_in_this_method": false}, "notes_on_the_results": {"notes": ["Every transition is moved up by 1.61 eV, which makes the least direct gap 4.78 eV, as in HSE06. The band gap in HSE06 is 4.71 eV, and without a phonon or the flip of a spin nothing is absorbed between the two.", "The transition across r²SCAN+rVV10's least direct gap, at the zone-boundary point k = (0.5, 0, 0), is weak: its Kane energy 2|p|²/m is 0.04 eV, as a mean over polarisations. That is summed over the 2 transitions within about 0.03 eV of the lowest. The first transition at that point whose mean Kane energy is 1 eV or more lies 1.16 eV higher.", "Some polarisation reaches 1 per μm at 4.78 eV, and each has done so by 4.91 eV. But they don't all reach it at once until 5.73 eV.", "Up to 12 eV, the mean ε₂, smoothed by 0.1 eV, has 6 peaks, of which the lowest in energy and the most prominent are 2.6 at 6.5 eV, 3.5 at 7.1 eV, 2.0 at 7.7 eV and 2.3 at 9.1 eV.", "The remaining notes are on the crystal's structure and ground state.", "Its volume ends 7% smaller than in the measured structure from which it began. The calculation leaves out thermal and zero-point expansion.", "The magnetic order is undecided, since the lowest states are too close to rank with confidence. The spins lie 7.1 Å or more apart and hardly couple, so they would be paramagnetic at all but the lowest temperatures."]}, "run_times": {"this_property": ["HSE06 single point with band energies (78 atoms, 12 k-points, bands at 7 k-points, spin-polarised): 1.8 min on 32 vCPUs (Intel Xeon).", "r²SCAN+rVV10 single point with independent-particle optics (78 atoms, 60 k-points, 342 bands, k·p interpolation between the k-points, spin-polarised): 2.6 min on 16 vCPUs (AMD EPYC).", "r²SCAN+rVV10 single point with independent-particle optics (78 atoms, 60 k-points, 1 k-point for the optics, 118 empty bands, spin-polarised): 2.1 min on 16 vCPUs (AMD EPYC).", "Together these used 2.2 vCPU-hours."]}}